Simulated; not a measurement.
{"formula": "Ga2TeSe4", "space_group": "I4/m", "property": "surface energy and band edges", "of": {"face": "(1 0 0)", "termination": "2 Se, with Ga2Te at 1.29 Å beneath it as cut"}, "method": {"name": "r²SCAN+rVV10 on a slab, with HSE06 for the band edges that are marked so", "program": "dft", "known_error": "In our tests on ten faces, ionisation energies were on average 0.4 eV off in HSE06 and 0.8 in r²SCAN, and up to 1.1 and 1.7 too low (MgO), and seven faces' affinities 0.3 and 0.4 eV off on average, and up to 0.9 and 1.2; the surface energy is untested."}, "notes": ["The band edges are the crystal's own, and leave out the face's states in the gap.", "The cut breaks 4.2 Te–Se (2.83 Å) bonds per nm², for the two new faces together.", "The slab is bare and stoichiometric. A learned potential (PET-OMat) chose its cut and starting positions, from which r²SCAN+rVV10 relaxed it, with its middle held. A reconstruction may have been missed.", "The values leave out spin–orbit coupling.", "The remaining notes are on the crystal's structure and ground state.", "The gap in r²SCAN+rVV10 is typically 20 to 30% too narrow, by our tests."], "values": {"surface_energy_J_per_m2": 0.37, "ionisation_energy_eV": 6.13, "electron_affinity_eV": 4.41, "ionisation_energy_hse06_eV": 6.44, "electron_affinity_hse06_eV": 4.24, "gap_at_face_eV": 1.46, "filled_surface_states_above_valence_top_eV": 0.11, "empty_surface_states_below_conduction_bottom_eV": 0.15, "tensile_surface_stress_averaged_over_directions_N_per_m": 0.2, "outer_atoms_move_out_from_slab_middle_A": {"Se": {"least": -0.08, "greatest": 0.1}}}, "structure": {"cell": {"a": 7.509, "c": 6.402}, "sites": [["Ga", "4d", 0, 0.5, 0.25], ["Te", "2a", 0, 0, 0], ["Se", "8h", 0.1769, 0.3329, 0]], "relaxed_in": "r²SCAN+rVV10", "starting_structure": "a calculated one, made by putting other elements into a structure from the Materials Project or the Crystallography Open Database and relaxing it with the learned potential PET-OMat", "slab": {"atoms": 42, "thickness_A": 22.5, "surface_cell": {"a": 6.4, "b": 7.51, "gamma": 90.0}}}, "ground_state": {"method": "r²SCAN+rVV10", "program": "dft", "energy_above_hull_meV_per_atom": 0, "magnetic_order": "none"}, "run_times": {"this_property": ["The learned potential PET-OMat, first guess at the structure, which DFT may not use (7 atoms): 7 s on 4 vCPUs (AMD EPYC).", "The learned potential PET-OMat, screening and relaxations of candidate slabs, 3 runs (at most 128 atoms): from 47 s (1 face) to 4.0 min (13 faces) on 16 vCPUs, summing to 5.8 min.", "r²SCAN+rVV10 relaxation in a fixed cell, 6 runs (cell with vacuum): from 16 s (21 atoms, 9 k-points, 8 steps) to 77 s (42 atoms, 6 k-points, 6 steps) on 16 vCPUs, summing to 5.3 min.", "r²SCAN+rVV10 single point, 7 runs (cell with vacuum): from 15 s (42 atoms, 4 k-points) to 1.7 min (56 atoms, 8 k-points) on 16 vCPUs, summing to 4.3 min.", "r²SCAN+rVV10 single point, 5 runs: from 10 s (7 atoms, 80 k-points) to 30 s (28 atoms, 4 k-points, cell with vacuum) on 4 vCPUs (Intel Xeon), summing to 87 s.", "r²SCAN+rVV10 single point with band energies, 3 runs (cell with vacuum): from 46 s (35 atoms, 16 k-points, bands at 20 k-points) to 1.7 min (56 atoms, 8 k-points, bands at 14 k-points) on 16 vCPUs (Intel Xeon), summing to 3.9 min.", "r²SCAN+rVV10 single point with band energies (7 atoms, 45 k-points, bands at 1 k-point): 5 s on 4 vCPUs (Intel Xeon).", "HSE06 single point with band energies (7 atoms, 45 k-points, bands at 8 k-points): 36 s on 16 vCPUs (Intel Xeon).", "HSE06 single point, 3 runs (4 k-points, cell with vacuum): from 22 s (21 atoms) to 3.0 min (42 atoms) on 16 vCPUs, summing to 4.0 min.", "Together these used 6.5 vCPU-hours.", "These runs were for 3 cuts of its faces together."]}}